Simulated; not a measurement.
{"formula": "CuAuZnAl", "space_group": "F-43m", "property": "relaxed structure and formation energy", "method": {"name": "r²SCAN", "program": "our DFT code", "known_error": "On alloys and other crystals with few anions or none in our tests, it missed measured formation enthalpies by 0.05 eV per atom and volumes by 1.5% on average. Its competing phases and elements may have used any of our builds. Put on one zero, their energies agreed within 0.13 meV per atom in nine of ten, but about one magnetic run in fifty ended in another state."}, "notes": ["A learned potential took the relaxation's first steps, and DFT finished it. No distortion of lower symmetry was looked for, except any that an order of spins or orbitals brings, so the crystal may be unstable against one.", "The values with spin–orbit coupling rest on a further run, with no atom moved. All the others leave it out. In our tests on six compounds, our DFT code and VASP differed by 0.01 eV per atom on average in the coupling's effect on the formation energy.", "The hull is built from a list of measured and predicted phases of these elements, in the same method. Most of those were relaxed by a learned potential and then loosely by DFT, which in a few left the potential's cell as it was.", "In our tests the cohesive energies of 22 transition metals missed by 0.4 eV per atom on average, and a compound carries its elements' errors in proportion.", "The states at the Fermi level are averaged over about 0.1 eV.", "The formation energy is relative to fcc Cu, fcc Au, hcp Zn and fcc Al.", "Our list of phases has no other structure of this formula, so none was compared."], "structure": {"cell": {"a": 6.116}, "sites": [["Cu", "4a", 0, 0, 0], ["Au", "4b", 0.5, 0.5, 0.5], ["Zn", "4c", 0.25, 0.25, 0.25], ["Al", "4d", 0.75, 0.75, 0.75]], "relaxed_in": "r²SCAN", "before_relaxation": {"source": "a calculated one from the Open Quantum Materials Database", "space_group": "F-43m", "cell": {"a": 6.177}, "sites": [["Cu", "4a", 0, 0, 0], ["Au", "4b", 0.5, 0.5, 0.5], ["Zn", "4c", 0.25, 0.25, 0.25], ["Al", "4d", 0.75, 0.75, 0.75]]}}, "values": {"formation_energy_eV_per_atom": -0.214, "energy_above_hull_meV_per_atom": 73, "cohesive_energy_eV_per_atom": 3.31, "band_gap_eV": 0.0, "states_at_fermi_level_per_eV_per_atom": 0.18, "unenhanced_sommerfeld_coefficient_mJ_per_K2_per_mol_of_atoms": 0.41, "density_g_per_cm3": 10.25, "volume_Å3_per_atom": 14.3, "magnetic_order": "none", "formation_energy_with_spin_orbit_eV_per_atom": -0.23, "band_gap_with_spin_orbit_eV": 0.0, "states_at_fermi_level_with_spin_orbit_per_eV_per_atom": 0.18, "dimensions_of_bonding": 3, "is_polar": false, "nearest_neighbours_Å": {"Au–Zn": 2.65, "Cu–Al": 2.65, "Cu–Zn": 2.65}, "neighbours": {"Cu": "4 Zn at 2.65 Å, 4 Al at 2.65 Å and 6 Au at 3.06 Å", "Au": "4 Zn at 2.65 Å, 4 Al at 2.65 Å and 6 Cu at 3.06 Å", "Zn": "4 Cu at 2.65 Å, 4 Au at 2.65 Å and 6 Al at 3.06 Å", "Al": "4 Cu at 2.65 Å, 4 Au at 2.65 Å and 6 Zn at 3.06 Å"}, "lowest_mixture_of_other_formulas": [{"formula": "Au2Zn2Al", "space_group": "P2_1/m", "share_of_atoms": 0.597, "formation_energy_eV_per_atom": -0.313, "structure_is_from": "our own calculations"}, {"formula": "Cu9Al4", "space_group": "P-43m", "share_of_atoms": 0.351, "formation_energy_eV_per_atom": -0.23, "structure_is_from": "the Materials Project"}, {"formula": "AuAl2", "space_group": "Fm-3m", "share_of_atoms": 0.034, "formation_energy_eV_per_atom": -0.483, "structure_is_from": "the Materials Project"}, {"formula": "Cu5Zn8", "space_group": "I-43m", "share_of_atoms": 0.018, "formation_energy_eV_per_atom": -0.126, "structure_is_from": "the Materials Project"}], "energy_above_that_mixture_meV_per_atom": 73}, "notes_on_the_results": {"notes": ["No lower state came from starting with parallel spins."]}, "run_times": {"relaxation_and_ground_state": ["The learned potential PET-MAD, first guess at the structure, which DFT may not use (4 atoms): 10 s on 4 vCPUs (AMD EPYC).", "Our DFT code, r²SCAN single point, 4 runs (4 atoms): from 4 s (8×8×8 k-mesh, light settings) to 7 s (6×6×6 k-mesh, spin-polarised) on 4 vCPUs (AMD EPYC), summing to 23 s.", "Our DFT code, r²SCAN relaxation, 2 runs (4 atoms): 7 s (9×9×9 k-mesh, 5 steps) and 15 s (15×15×15 k-mesh, 4 steps) on 4 vCPUs (AMD EPYC).", "Our DFT code, r²SCAN single point with band energies (4 atoms, 9×9×9 k-mesh, bands at 132 k-points): 8 s on 4 vCPUs (AMD EPYC).", "Our DFT code, r²SCAN single point with density of states (4 atoms, 13×13×13 k-mesh): 9 s on 4 vCPUs (AMD EPYC).", "Our DFT code, r²SCAN+SOC single point with density of states (4 atoms, 13×13×13 k-mesh): 7 s on 16 vCPUs (AMD EPYC).", "Together these used 6.7 vCPU-minutes."]}}